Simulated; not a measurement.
{"formula": "Cd2P2O7", "space_group": "P-1", "property": "Seebeck coefficient against doping and temperature", "of": {"carriers": "electrons"}, "method": {"name": "Boltzmann equation at a constant relaxation time, on HSE06's bands with spin–orbit coupling, as our own script fitted them to its levels and r²SCAN's", "program": "The DFT code and BoltzTraP2 26.3.1", "known_error": "In our only tests with gaps over 1 eV in r²SCAN, on three oxides and TiCoSb, whose gaps reach 2.2 eV, it fell short of all 14 measured coefficients, typically by a third."}, "notes": ["BoltzTraP2 interpolated the bands from 303 k-points that symmetry leaves distinct, and misses further points near the edges by about 1 meV.", "Each mass is that of one parabolic band with as many electrons and the same conductivity or Seebeck coefficient.", "The values without an axis are for grains of all orientations side by side. In so low a symmetry the axes are the conductivity's principal ones, which are found anew at each doping and temperature.", "While one sign of carrier conducts, the coefficient depends on how the relaxation time changes with energy, and not on its length. The second set of values has scattering in proportion to the density of states, which in doped crystals missed measurements by more, nearly always falling short, and sometimes had the wrong sign.", "The highest power factor is sought among the dopings of 10¹⁷ to 10²¹ per cm³ that give the coefficient the carriers' own sign, and leave the Fermi level within 0.5 eV of the gap.", "Doping only moves the Fermi level in the static crystal's bands, which is crude at 10²¹ per cm³. Phonon drag and polarons are left out, and whether the crystal can be so doped or so heated isn't calculated.", "The remaining notes are on the crystal's structure and ground state.", "The gap in r²SCAN is typically 20 to 30% too narrow, by our tests."], "caution": "Some of these results are doubtful; see the notes after them.", "values": {"net_doping_per_cm3": [1e+18, 1e+19, 1e+20, 1e+21], "seebeck_coefficient_microvolt_per_K": {"300 K": [-387, -198, -61, null], "600 K": [-477, -282, -112, null], "900 K": [-531, -334, -153, null]}, "seebeck_coefficient_with_scattering_by_density_of_states_microvolt_per_K": {"300 K": [-337, -156, -39, null], "600 K": [-429, -236, -78, null], "900 K": [-481, -285, -110, null]}, "seebeck_coefficient_by_axis_microvolt_per_K": {"best conducting": {"300 K": [-387, -198, -61, null], "600 K": [-477, -282, -112, null], "900 K": [-531, -334, -153, null]}, "second": {"300 K": [-387, -198, -61, null], "600 K": [-478, -283, -113, null], "900 K": [-531, -335, -153, null]}, "third": {"300 K": [-387, -198, -61, null], "600 K": [-477, -282, -112, null], "900 K": [-530, -334, -152, null]}}, "conductivity_over_relaxation_time_1e18_per_ohm_m_s": {"300 K": [0.063, 0.63, 6.0, null], "600 K": [0.062, 0.61, 5.9, null], "900 K": [0.06, 0.6, 5.8, null]}, "conductivity_over_relaxation_time_by_axis_1e18_per_ohm_m_s": {"best conducting": {"300 K": [0.066, 0.65, 6.2, null], "600 K": [0.064, 0.64, 6.2, null], "900 K": [0.062, 0.62, 6.0, null]}, "second": {"300 K": [0.065, 0.64, 6.2, null], "600 K": [0.063, 0.63, 6.1, null], "900 K": [0.061, 0.61, 6.0, null]}, "third": {"300 K": [0.06, 0.59, 5.7, null], "600 K": [0.058, 0.58, 5.6, null], "900 K": [0.057, 0.56, 5.5, null]}}, "fermi_level_above_the_conduction_band_bottom_eV": {"300 K": [-0.05, 0.02, 0.17, null], "600 K": [-0.16, -0.03, 0.16, null], "900 K": [-0.28, -0.1, 0.14, null]}, "conductivity_mass_in_electron_masses": {"300 K": [0.44, 0.45, 0.47, null], "600 K": [0.46, 0.46, 0.47, null], "900 K": [0.47, 0.47, 0.48, null]}, "seebeck_mass_in_electron_masses": {"300 K": [0.44, 0.44, 0.45, null], "600 K": [0.44, 0.44, 0.45, null], "900 K": [0.44, 0.45, 0.45, null]}, "highest_power_factor_over_relaxation_time_1e10_W_per_m_K2_s": {"300 K": 2.8, "600 K": 7.6, "900 K": 14}, "doping_at_that_power_factor_per_cm3": {"300 K": 3e+19, "600 K": 7e+19, "900 K": 1e+20}, "seebeck_coefficient_at_that_power_factor_microvolt_per_K": {"300 K": -130, "600 K": -132, "900 K": -137}, "gap_of_these_bands_eV": 4.74}, "structure": {"cell": {"a": 6.623, "b": 6.655, "c": 6.799, "alpha": 84.23, "beta": 64.85, "gamma": 82.2}, "sites": [["Cd", "2i", 0.1182, 0.1616, 0.2511], ["Cd", "2i", 0.2746, 0.3606, 0.6613], ["P", "2i", 0.2369, 0.6598, 0.2451], ["P", "2i", 0.3616, 0.8649, 0.8096], ["O", "2i", 0.0712, 0.8355, 0.3643], ["O", "2i", 0.1008, 0.5059, 0.2157], ["O", "2i", 0.2108, 0.7432, 0.7653], ["O", "2i", 0.2578, 0.0797, 0.8855], ["O", "2i", 0.3925, 0.568, 0.3492], ["O", "2i", 0.4006, 0.1377, 0.3676], ["O", "2i", 0.4035, 0.7476, 0.0137]], "relaxed_in": "r²SCAN", "starting_structure": "a calculated one from the Materials Project"}, "ground_state": {"method": "r²SCAN", "program": "dft", "energy_above_hull_meV_per_atom": 0, "magnetic_order": "none"}, "notes_on_the_results": {"notes": ["The bands are r²SCAN's, corrected by a fit to HSE06's own levels at 44 k-points. Near the edges the fit misses a point that is left out of it by about 2 meV, on average.", "The bands have a gap of 4.74 eV, against a gap of 3.56 eV in r²SCAN with spin–orbit coupling.", "Within 0.3 eV of their bottom, the conduction bands have minima at Γ (one valley).", "A null Seebeck coefficient at one doping is where the Fermi level would lie over 0.5 eV beyond the gap, which wasn't calculated."]}, "run_times": {"this_property": ["r²SCAN+SOC single point with band energies, 7 runs (22 atoms, 36 k-points): from 25 s (bands at 14 k-points) to 1.7 min (bands at 66 k-points) on 16 vCPUs (Intel Xeon), summing to 5.8 min.", "Gaussian-process model of a hybrid's correction to the bands, 3 runs: 2 to 3 s each on 4 vCPUs (Intel Xeon), summing to 7 s.", "HSE06+SOC single point with band energies, 5 runs (22 atoms, 3×3×3 k-mesh, bands at 6 k-points, light settings): 1.8 to 2.5 min each on 32 vCPUs (Intel Xeon), summing to 10 min.", "BoltzTraP2, band interpolation and Boltzmann transport (22 atoms, 11 bands, 303 irreducible k-points): 7 s on 4 vCPUs (Intel Xeon).", "BoltzTraP2, band interpolation and search for valleys (22 atoms, 11 bands, 303 irreducible k-points): 4 s on 4 vCPUs (Intel Xeon).", "Together these used 7.1 vCPU-hours."]}}